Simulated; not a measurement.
{"material": "amorphous Hf₆₂Ti₂₇Zr₁₁ oxide", "family": "amorphous high-κ oxides", "design": {"base": "Hf", "second": "Zr", "second_percent": 11, "third": "Ti", "third_percent": 27, "fourth": null, "fourth_percent": 0, "nitrogen": 0}, "nominal_atomic_percent": {"Hf": 20.67, "O": 66.67, "Ti": 9.0, "Zr": 3.67}, "method": "The learned potential PET-MAD-S 1.6 cooled 6 melts of about 100 atoms (starting temperature 4200 to 4500 K) at 93 to 99 K/ps, with its pressure corrected to DFT's, to 45% of their starting temperature, and then to 300 K in a few ps. r²SCAN+rVV10 then relaxed each glass's atoms and volume at 0 K. Springs kept the hot anions from pairing. So fast a quench leaves more disorder than a real glass has, and the composition may really crystallise or unmix. VASP then calculated the cells in r²SCAN+rVV10 at one k-point, without spin. A cell counts as relaxed if no force is over 0.15 eV/Å. A learned potential proposes how the ions follow a strain or a field, and directions in which it slides are pinned. That can leave one cell's modulus a fifth too high. The moduli are Voigt's averages, an upper bound. Neighbours are counted within 1.32 times the cation's usual distance to its three nearest anions, and their means are over the cations. The mean bond length averages each kind of bond's median. The formation energy is from the elements' crystals and molecules, whose runs had their own cutoff and k-meshes, with no correction. The electrons' responses are plain r²SCAN's. The spectrum is of independent electrons on a finer mesh, with the empty bands raised by HSE06's shift. Tauc's line is fitted where α is 30,000 to 200,000 per cm, and no gap is given where it ends well below the cells' lowest transitions. The index is at 633 nm, from ε∞ in a finite field, with that spectrum's dispersion.", "check_against_measurements": {"summary": "Against measurements on dense films and bulk glasses of oxides and oxynitrides, this method's mean error, and its root-mean-square error in a change, were: density 1% low and 5% (45 cases); Young's modulus 18% low and 21% (29 cases); index 1% high and 3% (34 cases); dielectric constant κ 3% low and 37% (76 cases); Tauc gap 13% low and 23% (31 cases, and 1 with no value). Over amorphous materials of all sorts, they were 1% high and 2% for 50 bond lengths, and 1% high and 13% for 53 coordination numbers. No formation energy or thermal conductivity was compared.", "properties": {"density": {"bar": "met", "least_change_taken_as_resolved": "12%"}, "Young's modulus": {"bar": "missed, with an error in a change of 21% (23% among films), against a bar of 11% and 64% for predicting no change", "least_change_taken_as_resolved": "26%"}, "refractive index": {"bar": "missed, with an error in a change of 4.1% among films, against a bar of 3.5% and 19% for predicting no change", "least_change_taken_as_resolved": "7%"}, "dielectric constant κ": {"bar": "missed, with an error in a change of 37% (45% among films), against a bar of 15% and 90% for predicting no change", "least_change_taken_as_resolved": "57%"}, "Tauc gap": {"bar": "missed, with an error in a change of 23%, against a bar of 9% and 39% for predicting no change", "least_change_taken_as_resolved": "26%"}, "mean bond length": {"bar": "missed, with an error in a change of 2.7% among films, against a bar of 2% and 22% for predicting no change", "least_change_taken_as_resolved": "4%"}, "mean coordination number": {"bar": "missed, with an error in a change of 13% (15% among films), against a bar of 10% and 69% for predicting no change", "least_change_taken_as_resolved": "17%"}}}, "density_g_per_cm3": {"mean": 7.635, "standard_error": 0.045, "cells": 5}, "youngs_modulus_gpa": {"mean": 129.804, "standard_error": 5.757, "cells": 5}, "refractive_index": {"mean": 2.175, "standard_error": 0.002, "cells": 3}, "static_dielectric_constant": {"mean": 21.513, "standard_error": 0.263, "cells": 3}, "tauc_gap_ev": {"mean": 4.342, "standard_error": 0.035, "cells": 3}, "mean_coordination": {"mean": 6.251, "standard_error": 0.036, "cells": 5}, "mean_bond_length_angstrom": {"mean": 2.068, "standard_error": 0.004, "cells": 5}, "formation_energy_ev_per_atom": {"mean": -3.601, "standard_error": 0.007, "cells": 5}, "reuss_lower_bound_on_youngs_modulus_gpa": 111.999, "neighbours": {"Hf": {"O": {"number": 6.558, "median_distance_angstrom": 2.111}}, "O": {"Hf": {"number": 2.042, "median_distance_angstrom": 2.111}, "Ti": {"number": 0.731, "median_distance_angstrom": 1.915}, "Zr": {"number": 0.353, "median_distance_angstrom": 2.138}}, "Ti": {"O": {"number": 5.422, "median_distance_angstrom": 1.915}}, "Zr": {"O": {"number": 6.556, "median_distance_angstrom": 2.138}}}, "spectrum": {"note": "Near and below the gap it includes the defect states that so fast a quench leaves.", "photon_energy_ev": [3.3, 3.8, 4.3, 4.8, 5.3, 5.8, 6.3, 6.8, 7.3], "epsilon_2": [0.0, 0.0, 0.031, 0.297, 1.18, 2.345, 2.943, 3.67, 4.51]}, "notes_on_the_results": {"remarks": ["Cell 1 gave no relaxation. The relaxation stalled.", "HSE06's highest filled and lowest empty levels at Γ, which may be a defect's, lie 4.22, 4.07, 4.61 eV apart in the cells. It puts the six levels on each side of the gap 1.22 eV further apart, on average, than r²SCAN does.", "Tauc's line is fitted to the cells' mean r²SCAN spectrum of independent electrons, raised by that much, where α is 30,000 to 200,000 cm⁻¹. α first reaches 10,000 cm⁻¹ at 4.55 eV and 100,000 cm⁻¹ at 5.25 eV.", "The cells' own indices are 2.174, 2.179, 2.173, and those cells' mean density is 7.612 g/cm³."]}, "run_times": ["melt and quench on the learned potential PET-MAD-S 1.6 (with VASP's single points, to correct its pressure), 6 runs (99 to 102 atoms): 8,288 to 10,607 s each on 4 vCPUs (AMD EPYC).", "r²SCAN+rVV10 relaxation in VASP, 6 runs (99 to 102 atoms): 443 to 5,661 s each on 16 vCPUs (AMD EPYC, Intel Xeon).", "r²SCAN response to a field in VASP, 3 runs (99 to 102 atoms): 1,072 to 2,209 s each on 16 vCPUs (AMD EPYC, Intel Xeon).", "r²SCAN+rVV10 force constants in VASP, 3 runs (99 to 102 atoms): 904 to 1,883 s each on 16 vCPUs (AMD EPYC).", "r²SCAN+rVV10 elastic constants in VASP, 5 runs (99 to 102 atoms): 1,146 to 2,535 s each on 16 vCPUs (AMD EPYC).", "HSE06 levels in VASP, 3 runs (99 to 102 atoms): 273 to 310 s each on 16 vCPUs (AMD EPYC).", "r²SCAN optical spectrum in VASP, 3 runs (99 to 102 atoms): 666 to 1,001 s each on 16 vCPUs (AMD EPYC, Intel Xeon)."]}